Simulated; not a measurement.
{"property": "core-level binding energies and their shifts (XPS)", "molecule": "GaI3", "molecule_name": "gallium triiodide", "structure_from": "One conformer of a single free molecule, which r²SCAN+rVV10 in our DFT code relaxed from the learned potential OrbMol's. Some such vapours are largely dimers, and some of these compounds may never have been made.", "series": ["Core levels of compounds of Ga, as free molecules, changing the ligands", "Core levels of the compounds MI3, as free molecules, changing the central atom M"], "definition": "A binding energy is the energy that takes one electron out of that atom's core shell, with the other electrons relaxed and the nuclei held, as in the main line of an X-ray photoelectron spectrum (XPS). It counts from the vacuum level. A shift is this line less the other, so that a positive one is a higher binding energy. Its initial-state part is the change in the depth of the shell's Kohn–Sham level without a hole, and its final-state part is the rest, which is negative where the hole is better screened. Satellites, multiplets and vibrations are left out.", "method": "Plane-wave PAW DFT in VASP 6.6.1, in r²SCAN, HSE06, RPBE and PBEsol, all on that one structure, with a cutoff of 450 eV, real-space projectors, Gaussian smearing of 0.05 eV and a cube 15 Å wide, with the Coulomb kernel cut off. The PAW files are Ga_d and I. Each energy is the difference of two self-consistent total energies, with and without the hole (ΔSCF). The hole is spherical and has no spin, and the rest of the core is frozen. The runs have no spin. The electron leaves the molecule. With a hole the bands' fillings are held, with few or no empty bands, so VASP's warnings of too few bands and of their order are expected. The energy is minimised until a step gains under 3 meV, or for at most 40 steps (twice, if those still gain over 30), in PBEsol from the ground state's orbitals, and then in each other functional from the last one's. That aims at the state which grows out of the ground state, though where the hole pulls an empty level down, electrons can drift into it. Charges are Bader's, from critic2, and count the hole's own. They're only a rough guide to a shift, since a hole makes its atom's basin swell, and the border between two atoms of one element moves easily.", "scale": "The calculation gives only differences, so each functional is made to match one measured line of each element, which no shift depends on: Ga 2p3/2 at 1116.4 eV from the Fermi level in gallium (as given by the X-Ray Data Booklet), with HSE06 made to match r²SCAN on GaMe3 gas instead; I 3d5/2 at 627.56 eV in HI gas (as given by Beach, 1985). ", "known_errors": "Our lab check was on free molecules. r²SCAN missed 90 measured shifts between two gases or two atoms of one by 0.14 eV on average, or 7% of their mean size (HSE06 by 0.16 eV, RPBE by 0.21 eV and PBEsol by 0.17 eV), and by 0.8 at most, and had the right sign in 86 of the 86 of 0.2 eV or more. That met our own marks. It didn't cover all of this molecule's elements. The scale of Ga is set in a metallic crystal, and carries over to other materials less well. On such scales r²SCAN's binding energies of gases were off from measurements by -0.1 to +0.1 eV for Sn, -1.2 to -0.3 eV for Ti, -1.1 to -0.3 eV for Cr, +0.3 to +0.4 eV for Fe and +0.2 to +0.9 eV for Co (at most 0.3%), and no other element was tested. A distance between such a line and another element's has that error too, and shifts between like compounds should be surer. On the molecules by which we chose the PAW files, r²SCAN's shifts differed on average from those of all-electron PySCF, whose whole core relaxes, by 0.04 eV for Ga (2%; 4 molecules; 0.29 eV in the final-state part alone) and 0.05 eV for I (1%; 3 molecules; 0.32 eV in the final-state part alone). A line also depends on its structure: bonds 0.02 Å shorter moved one molecule's Hf 4f by 0.22 eV.", "second_code": "PySCF repeated the shifts on the same structures, also with a spherical hole that has no spin, but always in the line's own shell, and with the whole core relaxed. Its r²SCAN has all electrons, scalar relativity (X2C), and Dyall's triple-zeta basis, with its core functions on the hole's atom. That missed 84 of our check's measured shifts by 0.14 eV on average, or 7%, where VASP's r²SCAN missed them by 0.13.", "lines": [{"line": "Ga 2p3/2", "atom": "Ga1", "which_is": "Ga bonded to 3 I", "atoms_like_it_with_itself": 1, "bond_lengths_ang": {"I": [2.46, 2.46, 2.46]}, "binding_energy_eV": {"r²SCAN": 1125.16, "HSE06": 1125.28, "RPBE": 1124.86, "PBEsol": 1124.96}, "shifts": [{"from": "free GaMe3's Ga bonded to 3 C", "eV": {"r²SCAN": 2.01, "HSE06": 2.12, "RPBE": 1.85, "PBEsol": 1.89}, "initial-state_part_in_r²SCAN_eV": 2.67, "final-state_part_in_r²SCAN_eV": -0.66}], "that_shift_in_PySCF": {"eV": {"r²SCAN": 1.97}}, "in_r²SCAN": {"bader_charge_without_and_with_the_hole_e": [0.99, 1.0]}}, {"line": "I 3d5/2", "atom": "I2", "which_is": "I bonded to Ga", "atoms_like_it_with_itself": 3, "bond_lengths_ang": {"Ga": [2.46]}, "binding_energy_eV": {"r²SCAN": 626.5, "HSE06": 626.51, "RPBE": 626.42, "PBEsol": 626.51}, "shifts": [{"from": "free HI's I bonded to H", "eV": {"r²SCAN": -1.06, "HSE06": -1.05, "RPBE": -1.14, "PBEsol": -1.05}, "initial-state_part_in_r²SCAN_eV": 0.1, "final-state_part_in_r²SCAN_eV": -1.16}], "that_shift_in_PySCF": {"eV": {"r²SCAN": -0.98}}, "in_r²SCAN": {"bader_charge_without_and_with_the_hole_e": [-0.33, 0.25]}}], "agreement_of_the_functionals": {"shifts_whose_sign_they_agree_on": 2, "shifts_whose_sign_they_disagree_on": 0, "their_mean_span": "0.18 eV, or 12% of the shifts' mean size"}, "structure": {"about": "In Å. The atoms with lines are numbered.", "atoms": ["Ga1 0.00 0.00 0.00", "I2 1.06 0.82 -2.06", "I -2.34 -0.76 -0.04", "I 1.28 -0.07 2.10"]}, "run_times": ["a molecule's ground state and core hole in PySCF, in r²SCAN, 2 runs (4 atoms): 101 to 103 s each on 16 vCPUs (Intel Xeon)."]}